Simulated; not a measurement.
{"formula": "LaZnAl11O19", "space_group": "P6_3mc", "property": "electronic permittivity and Born charges", "method": {"name": "HSE06 perturbation theory, with the ions held, on the structure from r²SCAN", "program": "dft", "known_error": "In our tests of HSE06 on 19 crystals without moments, the electronic permittivity was typically 2% from the measured one, and at worst 35% too low."}, "notes": ["The indices and the reflectance, at normal incidence, hold well below the gap and above the vibrations, and the polarisability is by Clausius and Mossotti's relation. A single permittivity is a mean over directions, and the single index and the reflectance follow from the mean electronic permittivity. The principal indices are listed lowest first, and the birefringence is their spread.", "Tensors have x along a and y in the plane of a and b, and a Born tensor is that of the atom at its site's listed position, with a row for each direction of the field. An element's sites are numbered in the structure's order.", "The structure's stability wasn't tested in HSE06.", "The remaining notes are on the crystal's structure and ground state.", "The gap in r²SCAN is typically 20 to 30% too narrow, by our tests."], "structure": {"cell": {"a": 5.585, "c": 22.091}, "sites": [["La", "2b", "1/3", "2/3", 0.0003], ["Zn", "2b", "1/3", "2/3", 0.2751], ["Al", "2a", 0, 0, 0.2509], ["Al", "2a", 0, 0, 0.4853], ["Al", "2b", "1/3", "2/3", 0.4367], ["Al", "2b", "1/3", "2/3", 0.558], ["Al", "2b", "1/3", "2/3", 0.7233], ["Al", "6c", 0.1673, 0.8327, 0.8558], ["Al", "6c", 0.1682, 0.8318, 0.1406], ["O", "2a", 0, 0, 0.103], ["O", "2a", 0, 0, 0.4019], ["O", "2b", "1/3", "2/3", 0.1863], ["O", "2b", "1/3", "2/3", 0.805], ["O", "6c", 0.1474, 0.8526, 0.305], ["O", "6c", 0.1566, 0.8434, 0.6976], ["O", "6c", 0.1805, 0.8195, 0.4976], ["O", "6c", 0.4935, 0.5065, 0.8998], ["O", "6c", 0.4962, 0.5038, 0.0966]], "relaxed_in": "r²SCAN", "starting_structure": "a guess, made by putting other elements into another crystal's structure, and relaxing or resizing it with learned potentials"}, "values": {"electronic_permittivity": 3.24, "refractive_index": 1.8, "principal_refractive_indices": [1.797, 1.8, 1.8], "birefringence": 0.003, "reflectance_below_the_gap": 0.081, "electronic_polarisability_Å3_per_formula_unit": 30.4, "electronic_permittivity_tensor": [[3.24, 0, 0], [0, 3.24, 0], [0, 0, 3.23]], "born_charges_e": [{"site": "La", "mean": 4.18, "tensor": [[4.11, 0, 0], [0, 4.11, 0], [0, 0, 4.31]]}, {"site": "Zn", "mean": 2.13, "tensor": [[2.07, 0, 0], [0, 2.07, 0], [0, 0, 2.24]]}, {"site": "Al1", "mean": 2.92, "tensor": [[2.76, 0, 0], [0, 2.76, 0], [0, 0, 3.23]]}, {"site": "Al2", "mean": 2.78, "tensor": [[2.68, 0, 0], [0, 2.68, 0], [0, 0, 2.98]]}, {"site": "Al3", "mean": 3.01, "tensor": [[3.13, 0, 0], [0, 3.13, 0], [0, 0, 2.77]]}, {"site": "Al4", "mean": 3.03, "tensor": [[3.13, 0, 0], [0, 3.13, 0], [0, 0, 2.83]]}, {"site": "Al5", "mean": 2.96, "tensor": [[2.91, 0, 0], [0, 2.91, 0], [0, 0, 3.06]]}, {"site": "Al6", "mean": 2.93, "tensor": [[3.03, -0.14, 0.07], [-0.14, 2.87, -0.04], [0.18, -0.1, 2.88]]}, {"site": "Al7", "mean": 2.9, "tensor": [[3.03, -0.15, -0.14], [-0.15, 2.86, 0.08], [-0.16, 0.09, 2.82]]}, {"site": "O1", "mean": -1.9, "tensor": [[-1.89, 0, 0], [0, -1.89, 0], [0, 0, -1.92]]}, {"site": "O2", "mean": -1.99, "tensor": [[-1.85, 0, 0], [0, -1.85, 0], [0, 0, -2.27]]}, {"site": "O3", "mean": -1.99, "tensor": [[-1.84, 0, 0], [0, -1.84, 0], [0, 0, -2.28]]}, {"site": "O4", "mean": -2.03, "tensor": [[-1.84, 0, 0], [0, -1.84, 0], [0, 0, -2.42]]}, {"site": "O5", "mean": -2.0, "tensor": [[-2.07, 0.12, 0.11], [0.12, -1.94, -0.06], [0.06, -0.04, -1.98]]}, {"site": "O6", "mean": -2.02, "tensor": [[-2.1, 0.15, -0.13], [0.15, -1.93, 0.07], [-0.1, 0.06, -2.03]]}, {"site": "O7", "mean": -2.11, "tensor": [[-2.35, 0.07, -0.05], [0.07, -2.27, 0.03], [-0.07, 0.04, -1.71]]}, {"site": "O8", "mean": -2.03, "tensor": [[-2.05, 0.07, -0.14], [0.07, -1.97, 0.08], [-0.16, 0.1, -2.05]]}, {"site": "O9", "mean": -2.04, "tensor": [[-2.06, 0.11, 0.11], [0.11, -1.94, -0.07], [0.16, -0.09, -2.11]]}]}, "ground_state": {"method": "r²SCAN", "program": "dft", "energy_above_hull_meV_per_atom": 0, "magnetic_order": "none"}, "run_times": {"this_property": ["HSE06 single point (64 atoms, 9 k-points): 48 s on 16 vCPUs (Intel Xeon).", "HSE06 DFPT permittivity and Born charges with their ground state (64 atoms, 9 k-points, further k-points of its own for the field's response): 3.5 min on 32 vCPUs (Intel Xeon).", "Together these used 2.1 vCPU-hours."]}}